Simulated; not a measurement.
{"formula": "Sr2Ag2AsP", "space_group": "P-6m2", "property": "spin–orbit splittings at the band edges", "method": {"name": "r²SCAN with spin–orbit coupling", "program": "dft", "known_error": "In our tests on 11 semiconductors with no atom heavier than tellurium, r²SCAN's split-off energies were typically 5% under the measured ones (in Carrier and Wei, arXiv:cond-mat/0403409), while its gaps are usually too narrow, and its spin splittings have had only one test against measurement (Sakano et al., arXiv:1205.3005)."}, "notes": ["The bands, and so the gap, were made self-consistent with spin–orbit coupling, with no atom moved."], "caution": "The crystal's structure or ground state is in some doubt; see the notes after the results.", "values": {"r²SCAN_gap_without_the_coupling_eV": 0.32, "r²SCAN_gap_with_the_coupling_eV": 0.29, "valence_top_at": "Γ", "conduction_bottom_at": "Γ", "valence_spin_splitting_meV": 0, "valence_spin_splitting_coefficient_α_eV_Å": "under 0.05", "conduction_spin_splitting_meV": 0, "conduction_spin_splitting_coefficient_α_eV_Å": "under 0.05"}, "structure": {"cell": {"a": 4.475, "c": 8.345}, "sites": [["Sr", "2g", 0, 0, 0.2467], ["Ag", "1c", "1/3", "2/3", 0], ["Ag", "1f", "2/3", "1/3", 0.5], ["As", "1d", "1/3", "2/3", 0.5], ["P", "1e", "2/3", "1/3", 0]], "relaxed_in": "r²SCAN", "starting_structure": "a calculated one from the Open Quantum Materials Database"}, "ground_state": {"method": "r²SCAN", "program": "dft", "energy_above_hull_meV_per_atom": 5, "magnetic_order": "none"}, "notes_on_the_results": {"notes": ["Without the coupling, neither edge is a threefold level that lies clear of the other bands, so no split-off energy is given.", "Spins at the valence edge: the band's two branches lie within 1 meV of each other. Near Γ they have no splitting that is linear in k, or one with a coefficient under 0.05 eV Å.", "Spins at the conduction edge: the band's two branches lie within 1 meV of each other. Near Γ they have no splitting that is linear in k, or one with a coefficient under 0.05 eV Å.", "The remaining notes are on the crystal's structure and ground state.", "In r²SCAN, a gap as narrow as this crystal's is often half the real one, or less."]}, "run_times": {"this_property": ["r²SCAN+SOC single point with band energies (6 atoms, 144 k-points, with a search for the band edges over many further k-points): 13 s on 16 vCPUs (AMD EPYC)."]}}